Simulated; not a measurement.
{"formula": "Ca8Mg2Ag", "space_group": "C2/m", "property": "electric field gradients and quadrupole couplings", "method": {"name": "r²SCAN", "program": "dft", "known_error": "In our tests on 74 crystals, 83 quadrupole couplings of various elements lay typically 10% from the measured ones, and within 25% four times in five, though small ones can be far off."}, "notes": ["The gradients are for atoms at rest. Vzz is the tensor's principal value of largest size. A coupling is the size of eQVzz/h, for the isotope's tabulated quadrupole moment Q (Stone, IAEA, INDC(NDS)-0833, 2021). A site's number counts its element's sites in the structure's order."], "caution": "Some of these results are doubtful; see the notes after them.", "values": {"sites": {"Ca1": {"Vzz_1e21_V_per_m2": -1.29, "asymmetry": 0.37, "isotope": "43Ca", "quadrupole_coupling_size_MHz": 1.28, "highest_NQR_line_MHz": 0.27}, "Ca2": {"Vzz_1e21_V_per_m2": -1.07, "asymmetry": 0.24, "isotope": "43Ca", "quadrupole_coupling_size_MHz": 1.05, "highest_NQR_line_MHz": 0.224}, "Ca3": {"Vzz_1e21_V_per_m2": 0.09, "asymmetry": 0.8, "isotope": "43Ca", "quadrupole_coupling_size_MHz": 0.084, "highest_NQR_line_MHz": 0.017}, "Ca4": {"Vzz_1e21_V_per_m2": 0.57, "asymmetry": 0.41, "isotope": "43Ca", "quadrupole_coupling_size_MHz": 0.558, "highest_NQR_line_MHz": 0.117}, "Mg": {"Vzz_1e21_V_per_m2": -0.56, "asymmetry": 0.28, "Vzz_axis": "along b", "isotope": "25Mg", "quadrupole_coupling_size_MHz": 2.68, "highest_NQR_line_MHz": 0.792}, "Ag": {"Vzz_1e21_V_per_m2": 5.03, "asymmetry": 0.69}}}, "structure": {"cell": {"a": 19.272, "b": 5.72, "c": 7.444, "beta": 108.08}, "sites": [["Ca", "4i", 0.0952, 0, 0.4321], ["Ca", "4i", 0.1509, 0, 0.9562], ["Ca", "4i", 0.2965, 0, 0.7144], ["Ca", "4i", 0.4821, 0, 0.2206], ["Mg", "4i", 0.3178, 0, 0.2848], ["Ag", "2a", 0, 0, 0]], "relaxed_in": "r²SCAN", "starting_structure": "a calculated one from the Alexandria database"}, "ground_state": {"method": "r²SCAN", "program": "dft", "energy_above_hull_meV_per_atom": 50, "magnetic_order": "none"}, "notes_on_the_results": {"notes": ["At Mg, a coarser mesh of k-points changes the gradient by 7%.", "At Ca1, Ca2, Ca3, Ca4 and Ag, a coarser mesh of k-points may change the gradient by up to a quarter, or by 0.04 × 10²¹ V/m² where it is small.", "Where the asymmetry is near 1, Vzz's sign and axis say little."]}, "run_times": {"this_property": ["r²SCAN single point with electric field gradients, 2 runs (11 atoms): 13 s (243 k-points) and 22 s (540 k-points) on 16 vCPUs (AMD EPYC)."]}}